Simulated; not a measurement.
{"formula": "Na3Tl2InI6", "space_group": "C2/m", "property": "electric field gradients and quadrupole couplings", "method": {"name": "r²SCAN+rVV10", "program": "dft", "known_error": "In our tests on 74 crystals, 83 quadrupole couplings of various elements lay typically 10% from the measured ones, and within 25% four times in five, though small ones can be far off."}, "notes": ["The gradients are for atoms at rest. Vzz is the tensor's principal value of largest size. A coupling is the size of eQVzz/h, for the isotope's tabulated quadrupole moment Q (Stone, IAEA, INDC(NDS)-0833, 2021). A site's number counts its element's sites in the structure's order.", "Spin–orbit coupling is left out, which can move the gradients at and beside Tl, In and I. In our tests it moved some heavy elements' by next to nothing, and Bi's in Bi₂Se₃ by over half.", "We haven't compared a gradient at Tl with measurement, so the known error doesn't cover it.", "The remaining notes are on the crystal's structure and ground state.", "Without spin–orbit coupling, the gap in r²SCAN+rVV10 of a halide of Tl or Pb is typically about 10% too narrow.", "With spin–orbit coupling a gap in r²SCAN+rVV10 is usually too narrow, so it needn't be nearer the real one than the gap without."], "values": {"sites": {"Na1": {"Vzz_1e21_V_per_m2": 0.07, "asymmetry": 0.4, "isotope": "23Na", "quadrupole_coupling_size_MHz": 0.176, "highest_NQR_line_MHz": 0.09}, "Na2": {"Vzz_1e21_V_per_m2": 0.067, "asymmetry": 0.16, "isotope": "23Na", "quadrupole_coupling_size_MHz": 0.168, "highest_NQR_line_MHz": 0.084}, "Tl": {"Vzz_1e21_V_per_m2": -3.13, "asymmetry": 0.01}, "In": {"Vzz_1e21_V_per_m2": -1.15, "asymmetry": 0.0, "isotope": "115In", "quadrupole_coupling_size_MHz": 21.4, "highest_NQR_line_MHz": 3.57}, "I1": {"Vzz_1e21_V_per_m2": 2.66, "asymmetry": 0.03, "Vzz_axis": "at 56° to its shortest bond (to Na)", "isotope": "127I", "quadrupole_coupling_size_MHz": 44.3, "highest_NQR_line_MHz": 13.3}, "I2": {"Vzz_1e21_V_per_m2": 2.98, "asymmetry": 0.19, "Vzz_axis": "at 61° to its shortest bond (to Na)", "isotope": "127I", "quadrupole_coupling_size_MHz": 49.6, "highest_NQR_line_MHz": 14.8}, "I3": {"Vzz_1e21_V_per_m2": 2.95, "asymmetry": 0.29, "Vzz_axis": "at 63° to its shortest bond (to Na)", "isotope": "127I", "quadrupole_coupling_size_MHz": 49.0, "highest_NQR_line_MHz": 14.5}}}, "structure": {"cell": {"a": 20.812, "b": 4.647, "c": 9.597, "beta": 105.89}, "sites": [["Na", "2a", 0, 0, 0], ["Na", "4i", 0.3332, 0, 0.6667], ["Tl", "4i", 0.3336, 0, 0.1671], ["In", "2c", 0, 0, 0.5], ["I", "4i", 0.1606, 0, 0.0983], ["I", "4i", 0.1722, 0, 0.5678], ["I", "4i", 0.4939, 0, 0.7636]], "relaxed_in": "r²SCAN+rVV10", "starting_structure": "a calculated one from the Alexandria database"}, "ground_state": {"method": "r²SCAN+rVV10", "program": "dft", "energy_above_hull_meV_per_atom": 27, "magnetic_order": "none"}, "notes_on_the_results": {"notes": ["By Löwdin's projections, I1's p orbital along the axis of Vzz holds 1.80 electrons, and the two across it 1.83 each on average; I2's p orbital along the axis of Vzz holds 1.80 electrons, and the two across it 1.83 each on average; I3's p orbital along the axis of Vzz holds 1.80 electrons, and the two across it 1.83 each on average. These counts move charge from anions to cations, so they compare only between sites with like neighbours, and to about 0.03 electron. In our tests an imbalance of under 0.2 electron followed the gradient poorly."]}, "run_times": {"this_property": ["r²SCAN+rVV10 single point with electric field gradients (12 atoms, 96 k-points): 19 s on 16 vCPUs (Intel Xeon).", "r²SCAN+rVV10 single point (12 atoms, 96 k-points): 26 s on 16 vCPUs (Intel Xeon).", "Together these used 12 vCPU-minutes."]}}